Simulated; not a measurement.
{"formula": "CaZn2(BO3)2", "space_group": "P-3", "property": "dielectric response", "method": {"name": "r²SCAN perturbation theory for the field, and r²SCAN+rVV10 finite displacements for the vibrations, at 0 K", "program": "dft", "known_error": "In our tests against measurements, in r²SCAN, electronic permittivities of main-group and closed-shell compounds were typically 4% too high (65 crystals), and static ones under 20 were 4% off (85, mostly measured at room temperature)."}, "notes": ["The indices and the reflectance, at normal incidence, hold well below the gap and above the vibrations, and the polarisability is by Clausius and Mossotti's relation. A single permittivity is a mean over directions, and the single index and the reflectance follow from the mean electronic permittivity. The principal indices are listed lowest first, and the birefringence is their spread.", "Tensors have x along a and y in the plane of a and b, and a Born tensor is that of the atom at its site's listed position, with a row for each direction of the field.", "The listed frequencies are harmonic, at Γ and transverse, with each degenerate set given once. Stability away from Γ wasn't calculated.", "The remaining notes are on the crystal's structure and ground state.", "The gap in r²SCAN+rVV10 is typically 20 to 30% too narrow, by our tests."], "values": {"static_permittivity": 8.86, "electronic_permittivity": 3.07, "ionic_permittivity": 5.79, "refractive_index": 1.75, "principal_refractive_indices": [1.686, 1.784, 1.784], "birefringence": 0.099, "reflectance_below_the_gap": 0.075, "electronic_polarisability_Å3_per_formula_unit": 12.5, "static_permittivity_tensor": [[7.7, 0, 0], [0, 7.7, 0], [0, 0, 11.2]], "electronic_permittivity_tensor": [[3.18, 0, 0], [0, 3.18, 0], [0, 0, 2.84]], "born_charges_e": [{"site": "Ca", "mean": 2.46, "tensor": [[2.49, 0.05, 0], [-0.05, 2.49, 0], [0, 0, 2.4]]}, {"site": "Zn", "mean": 2.07, "tensor": [[2.24, -0.14, 0], [0.14, 2.24, 0], [0, 0, 1.73]]}, {"site": "B", "mean": 2.04, "tensor": [[2.76, 0.47, 0], [-0.47, 2.76, 0], [0, 0, 0.62]]}, {"site": "O", "mean": -1.78, "tensor": [[-1.95, -0.69, -0.11], [-0.45, -2.21, 0.23], [-0.14, 0.16, -1.18]]}], "infrared_active_frequencies_cm-1": [69, 123, 249, 249, 348, 425, 675, 708, 969, 1246], "permittivity_that_each_adds": [1.02, 2.28, 0.34, 0.06, 1.43, 0.09, 0.07, 0.07, 0.0, 0.44], "other_optical_frequencies_cm-1": [82, 93, 217, 259, 354, 442, 676, 714, 965, 1262], "highest_polar_longitudinal_frequency_cm-1": 1377}, "structure": {"cell": {"a": 5.063, "c": 5.796}, "sites": [["Ca", "1a", 0, 0, 0], ["Zn", "2d", "1/3", "2/3", 0.2952], ["B", "2d", "1/3", "2/3", 0.757], ["O", "6g", 0.0623, 0.3948, 0.7563]], "relaxed_in": "r²SCAN+rVV10", "starting_structure": "a calculated one from the Alexandria database"}, "ground_state": {"method": "r²SCAN+rVV10", "program": "dft", "energy_above_hull_meV_per_atom": 122, "magnetic_order": "none"}, "notes_on_the_results": {"notes": ["Of the 5.79 that the ions add to the mean permittivity, 2.28 comes from the vibration at 123 cm⁻¹ (kinetic energy 51% Zn and 42% O), 1.43 from that at 348 cm⁻¹ (52% O, 22% Zn, 15% Ca and 11% B) and 1.02 from that at 69 cm⁻¹ (87% O and 12% Ca). The polar vibrations' mean frequency, weighted by what each adds and taken over inverse squares, is 123 cm⁻¹.", "The lowest optical vibration's kinetic energy is 87% O and 12% Ca, and the highest one's 73% B and 27% O.", "The structure's symmetry forbids piezoelectricity."]}, "run_times": {"this_property": ["r²SCAN+rVV10 finite-difference Γ-point phonons with their ground state (11 atoms, 81 k-points): 26 s on 16 vCPUs (Intel Xeon).", "r²SCAN DFPT permittivity and Born charges with their ground state (11 atoms, 81 k-points, further k-points of its own for the field's response): 12 s on 16 vCPUs (Intel Xeon).", "Together these used 10 vCPU-minutes."]}}